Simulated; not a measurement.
{"material": "Zn₀.₁₈₇₅Cd₀.₈₁₂₅Se/In₀.₁₂₅Ga₀.₈₇₅Sb on InAs(110)", "family": "junctions between semiconductors of different families", "design": {"substrate": "InAs", "face": "110", "first": "Zn0.1875Cd0.8125Se", "second": "In0.125Ga0.875Sb"}, "junction": "Zn₀.₁₈₇₅Cd₀.₈₁₂₅Se/In₀.₁₂₅Ga₀.₈₇₅Sb on InAs(110)", "substrate": "InAs", "face": "110", "method": "VASP. Each layer is strained to the substrate's lattice and relaxed in r²SCAN+rVV10. Its band edges are HSE06's, plus the shift that spin–orbit coupling gives the valence edge in r²SCAN. A superlattice of the two, relaxed in r²SCAN, lines them up. An alloy's conduction edge is the centre of its lowest unfolded valley. Its valence edge comes from the centre of its cell's three top levels, split again by the standard three-band formula, with its parents' calculated splitting under this strain and the cell's own strength of spin–orbit coupling.", "check_against_measurements": {"summary": "Against 14 measured junctions between families, the barrier for holes missed by 0.38 eV on average and by up to 0.75. Ten have germanium or its tin alloy as one side, six of them from one laboratory, and all ten steps came out too large in size. Only two join a III–V to a II–VI, and both came out about 0.2 eV too small. The other two, with silicon and copper chloride, came out 0.6 eV too small, and silicon-rich layers were left out of these rules after that was seen. Ten were measured on (001), where the offset depends on the interface's make-up, and all were calculated on (110). Barriers for electrons missed by 0.34 on average, their changes were no better than predicting none, and the gaps weren't scored.", "properties": {"barrier for holes": {"bar": "missed, with values 0.38 eV off on average against a bar of 0.34, though its error in a change is 0.17 where predicting no change has 0.49", "least_change_taken_as_resolved": "0.65 eV"}}, "failed": {"barrier for electrons": "an error in a change of 0.34 eV, against a bar of 0.17 and 0.33 for predicting no change"}}, "limits": "The atoms are at rest and the interfaces abrupt. Each layer is taken as coherent and uniform, whether or not it could be grown so. This method's gaps are mostly too small, by up to about 0.3 eV in cubic III–V compounds, 0.5 in cubic II–VI ones and 0.9 in ZnO, so it can close a narrow gap that is really open. Real interfaces between families mix and dope each other, which is left out. Against the centre of the top levels in cells of 256 atoms, in r²SCAN without spin–orbit coupling, an alloy's valence edge was mostly within 0.04 eV, but up to 0.12 too low in alloys of very unlike anions, whose highest, partly localised level lay up to 0.18 above it. The small cell also mixes the valleys, so the conduction edge can lie 0.3 eV above the cell's lowest level, and is then uncertain by about 0.1.", "definition": "A barrier is the step in energy that a carrier meets in passing from the first layer into the second, as the mean of the superlattice's two interfaces. For electrons it is the second layer's conduction edge less the first's, and for holes the first layer's valence edge less the second's.", "barriers_eV": {"HSE06": {"electrons": 0.613, "holes": -1.449}, "HSE06 with spin–orbit coupling": {"electrons": 0.613, "holes": -1.56}}, "alignment_as_calculated": "of type III (a broken gap), with electrons in the first layer and holes in the second, whose edges overlap by 0.13 eV (within the method's error of touching), though its smaller barrier is near enough to zero for the method's error to change the type", "first_layer": {"material": "Zn0.1875Cd0.8125Se", "cell": "one special quasirandom structure of 32 atoms", "unstrained_a_by_Vegards_law_A": 6.028, "mean_strain_in_plane_percent": 0.96, "strain_along_growth_axis_percent": -0.95, "mean_tensile_stress_in_plane_GPa": 0.9, "mean_bond_lengths_A": {"Cd–Se": 2.653, "Zn–Se": 2.484}, "band_gap_eV": {"HSE06": 1.525, "HSE06 with spin–orbit coupling": 1.433}, "HSE06_valleys_above_conduction_edge_eV": {"Γ": [0.0], "L": [1.72, 1.72, 1.83, 1.83], "X": [2.37, 2.37, 2.32], "Δ": [2.48, 2.48, 2.45]}, "splitting_of_top_two_valence_bands_from_its_parents_under_this_strain_eV": 0.063, "small_cells_own_highest_level_above_the_valence_edge_eV": 0.005, "structure_before_relaxing": {"cell_A": [[8.607, 0.0, 0.0], [0.0, 12.172, 0.0], [0.0, 0.0, 8.476]], "symbols": ["Zn", "Se", "Cd", "Se", "Cd", "Se", "Cd", "Se", "Zn", "Se", "Cd", "Se", "Cd", "Se", "Cd", "Se", "Cd", "Se", "Cd", "Se", "Cd", "Se", "Cd", "Se", "Zn", "Se", "Cd", "Se", "Cd", "Se", "Cd", "Se"], "positions_A": [[0.0, 0.0, 1.06], [0.0, 1.522, 3.179], [2.152, 3.043, 3.179], [2.152, 4.564, 1.06], [0.0, 0.0, 5.298], [0.0, 1.522, 7.417], [2.152, 3.043, 7.417], [2.152, 4.564, 5.298], [0.0, 6.086, 1.06], [0.0, 7.608, 3.179], [2.152, 9.129, 3.179], [2.152, 10.65, 1.06], [0.0, 6.086, 5.298], [0.0, 7.608, 7.417], [2.152, 9.129, 7.417], [2.152, 10.65, 5.298], [4.303, 0.0, 1.06], [4.303, 1.522, 3.179], [6.455, 3.043, 3.179], [6.455, 4.564, 1.06], [4.303, 0.0, 5.298], [4.303, 1.522, 7.417], [6.455, 3.043, 7.417], [6.455, 4.564, 5.298], [4.303, 6.086, 1.06], [4.303, 7.608, 3.179], [6.455, 9.129, 3.179], [6.455, 10.65, 1.06], [4.303, 6.086, 5.298], [4.303, 7.608, 7.417], [6.455, 9.129, 7.417], [6.455, 10.65, 5.298]]}, "structure_after_relaxing": {"cell_A": [[8.607, 0.0, 0.0], [0.0, 12.172, 0.0], [0.0, 0.0, 8.444]], "symbols": ["Zn", "Se", "Cd", "Se", "Cd", "Se", "Cd", "Se", "Zn", "Se", "Cd", "Se", "Cd", "Se", "Cd", "Se", "Cd", "Se", "Cd", "Se", "Cd", "Se", "Cd", "Se", "Zn", "Se", "Cd", "Se", "Cd", "Se", "Cd", "Se"], "positions_A": [[0.0, 0.012, 1.058], [-0.0, 1.462, 3.051], [2.125, 3.066, 3.086], [2.153, 4.781, 1.055], [-0.0, -0.012, 5.279], [-0.0, 1.461, 7.506], [2.125, 3.066, 7.467], [2.146, 4.542, 5.277], [0.0, 6.079, 1.058], [-0.0, 7.511, 3.056], [2.132, 9.085, 3.101], [2.031, 10.764, 1.055], [-0.0, 6.071, 5.278], [-0.0, 7.509, 7.5], [2.132, 9.083, 7.453], [2.151, 10.596, 5.277], [4.303, -0.024, 1.053], [4.303, 1.561, 3.156], [6.482, 3.066, 3.086], [6.454, 4.781, 1.055], [4.303, -0.022, 5.276], [4.303, 1.562, 7.395], [6.482, 3.066, 7.467], [6.461, 4.542, 5.277], [4.303, 6.1, 1.059], [4.303, 7.547, 3.052], [6.475, 9.085, 3.101], [6.575, 10.764, 1.055], [4.303, 6.079, 5.279], [4.303, 7.545, 7.506], [6.475, 9.083, 7.453], [6.456, 10.596, 5.277]]}}, "second_layer": {"material": "In0.125Ga0.875Sb", "cell": "one special quasirandom structure of 32 atoms", "unstrained_a_by_Vegards_law_A": 6.161, "mean_strain_in_plane_percent": -1.22, "strain_along_growth_axis_percent": 0.82, "mean_tensile_stress_in_plane_GPa": -1.5, "mean_bond_lengths_A": {"Ga–Sb": 2.639, "In–Sb": 2.763}, "band_gap_eV": {"HSE06": 0.69, "HSE06 with spin–orbit coupling": 0.487}, "HSE06_valleys_above_conduction_edge_eV": {"Γ": [0.0], "L": [0.34, 0.35, 0.14, 0.14], "Δ": [0.64, 0.63, 0.49], "X": [0.71, 0.71, 0.53]}, "splitting_of_top_two_valence_bands_from_its_parents_under_this_strain_eV": 0.095, "small_cells_own_highest_level_above_the_valence_edge_eV": -0.002, "structure_before_relaxing": {"cell_A": [[8.607, 0.0, 0.0], [0.0, 12.172, 0.0], [0.0, 0.0, 8.777]], "symbols": ["In", "Sb", "Ga", "Sb", "Ga", "Sb", "In", "Sb", "Ga", "Sb", "Ga", "Sb", "Ga", "Sb", "Ga", "Sb", "Ga", "Sb", "Ga", "Sb", "Ga", "Sb", "Ga", "Sb", "Ga", "Sb", "Ga", "Sb", "Ga", "Sb", "Ga", "Sb"], "positions_A": [[0.0, 0.0, 1.097], [0.0, 1.522, 3.291], [2.152, 3.043, 3.291], [2.152, 4.564, 1.097], [0.0, 0.0, 5.486], [0.0, 1.522, 7.68], [2.152, 3.043, 7.68], [2.152, 4.564, 5.486], [0.0, 6.086, 1.097], [0.0, 7.608, 3.291], [2.152, 9.129, 3.291], [2.152, 10.65, 1.097], [0.0, 6.086, 5.486], [0.0, 7.608, 7.68], [2.152, 9.129, 7.68], [2.152, 10.65, 5.486], [4.303, 0.0, 1.097], [4.303, 1.522, 3.291], [6.455, 3.043, 3.291], [6.455, 4.564, 1.097], [4.303, 0.0, 5.486], [4.303, 1.522, 7.68], [6.455, 3.043, 7.68], [6.455, 4.564, 5.486], [4.303, 6.086, 1.097], [4.303, 7.608, 3.291], [6.455, 9.129, 3.291], [6.455, 10.65, 1.097], [4.303, 6.086, 5.486], [4.303, 7.608, 7.68], [6.455, 9.129, 7.68], [6.455, 10.65, 5.486]]}, "structure_after_relaxing": {"cell_A": [[8.607, 0.0, 0.0], [0.0, 12.172, 0.0], [0.0, 0.0, 8.784]], "symbols": ["In", "Sb", "Ga", "Sb", "Ga", "Sb", "In", "Sb", "Ga", "Sb", "Ga", "Sb", "Ga", "Sb", "Ga", "Sb", "Ga", "Sb", "Ga", "Sb", "Ga", "Sb", "Ga", "Sb", "Ga", "Sb", "Ga", "Sb", "Ga", "Sb", "Ga", "Sb"], "positions_A": [[-0.011, -0.004, 1.116], [0.003, 1.596, 3.383], [2.174, 3.078, 3.314], [2.151, 4.633, 1.19], [-0.013, -0.015, 5.468], [-0.089, 1.513, 7.592], [2.171, 3.082, 7.676], [2.162, 4.659, 5.405], [-0.018, 6.119, 1.113], [-0.014, 7.623, 3.294], [2.169, 9.113, 3.31], [2.236, 10.562, 1.098], [-0.021, 6.123, 5.475], [0.0, 7.599, 7.686], [2.169, 9.112, 7.668], [2.153, 10.639, 5.489], [4.319, -0.02, 1.117], [4.305, 1.511, 3.295], [6.436, 3.076, 3.31], [6.456, 4.553, 1.097], [4.317, -0.014, 5.474], [4.385, 1.43, 7.69], [6.43, 3.072, 7.669], [6.439, 4.579, 5.49], [4.322, 6.114, 1.114], [4.32, 7.597, 3.307], [6.441, 9.117, 3.309], [6.374, 10.54, 1.106], [4.32, 6.121, 5.476], [4.303, 7.572, 7.674], [6.439, 9.109, 7.666], [6.454, 10.619, 5.474]]}}, "superlattice_before_relaxing": {"cell_A": [[8.607, 0.0, 0.0], [0.0, 12.172, 0.0], [0.0, 0.0, 34.456]], "symbols": ["Zn", "Se", "Cd", "Se", "Cd", "Se", "Cd", "Se", "Zn", "Se", "Cd", "Se", "Cd", "Se", "Cd", "Se", "Cd", "Se", "Cd", "Se", "Cd", "Se", "Cd", "Se", "Zn", "Se", "Cd", "Se", "Cd", "Se", "Cd", "Se", "Zn", "Se", "Cd", "Se", "Cd", "Se", "Cd", "Se", "Zn", "Se", "Cd", "Se", "Cd", "Se", "Cd", "Se", "Cd", "Se", "Cd", "Se", "Cd", "Se", "Cd", "Se", "Zn", "Se", "Cd", "Se", "Cd", "Se", "Cd", "Se", "In", "Sb", "Ga", "Sb", "Ga", "Sb", "In", "Sb", "Ga", "Sb", "Ga", "Sb", "Ga", "Sb", "Ga", "Sb", "Ga", "Sb", "Ga", "Sb", "Ga", "Sb", "Ga", "Sb", "Ga", "Sb", "Ga", "Sb", "Ga", "Sb", "Ga", "Sb", "In", "Sb", "Ga", "Sb", "Ga", "Sb", "In", "Sb", "Ga", "Sb", "Ga", "Sb", "Ga", "Sb", "Ga", "Sb", "Ga", "Sb", "Ga", "Sb", "Ga", "Sb", "Ga", "Sb", "Ga", "Sb", "Ga", "Sb", "Ga", "Sb", "Ga", "Sb"], "positions_A": [[0.0, 0.012, 1.058], [8.607, 1.462, 3.051], [2.125, 3.066, 3.086], [2.153, 4.781, 1.055], [8.607, 12.16, 5.279], [8.607, 1.461, 7.506], [2.125, 3.066, 7.467], [2.146, 4.542, 5.277], [0.0, 6.079, 1.058], [8.607, 7.511, 3.056], [2.132, 9.085, 3.101], [2.031, 10.764, 1.055], [8.607, 6.071, 5.278], [8.607, 7.509, 7.5], [2.132, 9.083, 7.453], [2.151, 10.596, 5.277], [4.303, 12.148, 1.053], [4.303, 1.561, 3.156], [6.482, 3.066, 3.086], [6.454, 4.781, 1.055], [4.303, 12.15, 5.276], [4.303, 1.562, 7.395], [6.482, 3.066, 7.467], [6.461, 4.542, 5.277], [4.303, 6.1, 1.059], [4.303, 7.547, 3.052], [6.475, 9.085, 3.101], [6.575, 10.764, 1.055], [4.303, 6.079, 5.279], [4.303, 7.545, 7.506], [6.475, 9.083, 7.453], [6.456, 10.596, 5.277], [0.0, 0.012, 9.502], [8.607, 1.462, 11.495], [2.125, 3.066, 11.531], [2.153, 4.781, 9.499], [8.607, 12.16, 13.723], [8.607, 1.461, 15.951], [2.125, 3.066, 15.911], [2.146, 4.542, 13.721], [0.0, 6.079, 9.502], [8.607, 7.511, 11.5], [2.132, 9.085, 11.545], [2.031, 10.764, 9.499], [8.607, 6.071, 13.722], [8.607, 7.509, 15.944], [2.132, 9.083, 15.897], [2.151, 10.596, 13.721], [4.303, 12.148, 9.497], [4.303, 1.561, 11.6], [6.482, 3.066, 11.53], [6.454, 4.781, 9.499], [4.303, 12.15, 13.72], [4.303, 1.562, 15.839], [6.482, 3.066, 15.911], [6.461, 4.542, 13.721], [4.303, 6.1, 9.503], [4.303, 7.547, 11.496], [6.475, 9.085, 11.545], [6.575, 10.764, 9.499], [4.303, 6.079, 13.723], [4.303, 7.545, 15.95], [6.475, 9.083, 15.897], [6.456, 10.596, 13.721], [8.596, 12.168, 18.005], [0.003, 1.596, 20.272], [2.174, 3.078, 20.202], [2.151, 4.633, 18.078], [8.594, 12.157, 22.356], [8.518, 1.513, 24.48], [2.171, 3.082, 24.564], [2.162, 4.659, 22.293], [8.588, 6.119, 18.001], [8.593, 7.623, 20.182], [2.169, 9.113, 20.199], [2.236, 10.562, 17.986], [8.586, 6.123, 22.363], [0.0, 7.599, 24.574], [2.169, 9.112, 24.556], [2.153, 10.639, 22.377], [4.319, 12.152, 18.005], [4.305, 1.511, 20.183], [6.436, 3.076, 20.198], [6.456, 4.553, 17.985], [4.317, 12.158, 22.362], [4.385, 1.43, 24.578], [6.43, 3.072, 24.557], [6.439, 4.579, 22.378], [4.322, 6.114, 18.002], [4.32, 7.597, 20.195], [6.441, 9.117, 20.197], [6.374, 10.54, 17.994], [4.32, 6.121, 22.364], [4.303, 7.572, 24.562], [6.439, 9.109, 24.554], [6.454, 10.619, 22.362], [8.596, 12.168, 26.789], [0.003, 1.596, 29.056], [2.174, 3.078, 28.986], [2.151, 4.633, 26.862], [8.594, 12.157, 31.14], [8.518, 1.513, 33.264], [2.171, 3.082, 33.348], [2.162, 4.659, 31.077], [8.588, 6.119, 26.785], [8.593, 7.623, 28.966], [2.169, 9.113, 28.983], [2.236, 10.562, 26.77], [8.586, 6.123, 31.147], [0.0, 7.599, 33.358], [2.169, 9.112, 33.341], [2.153, 10.639, 31.161], [4.319, 12.152, 26.789], [4.305, 1.511, 28.967], [6.436, 3.076, 28.983], [6.456, 4.553, 26.769], [4.317, 12.158, 31.146], [4.385, 1.43, 33.362], [6.43, 3.072, 33.341], [6.439, 4.579, 31.163], [4.322, 6.114, 26.786], [4.32, 7.597, 28.979], [6.441, 9.117, 28.981], [6.374, 10.54, 26.778], [4.32, 6.121, 31.148], [4.303, 7.572, 33.346], [6.439, 9.109, 33.338], [6.454, 10.619, 31.147]]}, "superlattice_after_relaxing": {"cell_A": [[8.607, 0.0, 0.0], [0.0, 12.172, 0.0], [0.0, 0.0, 34.456]], "symbols": ["Zn", "Se", "Cd", "Se", "Cd", "Se", "Cd", "Se", "Zn", "Se", "Cd", "Se", "Cd", "Se", "Cd", "Se", "Cd", "Se", "Cd", "Se", "Cd", "Se", "Cd", "Se", "Zn", "Se", "Cd", "Se", "Cd", "Se", "Cd", "Se", "Zn", "Se", "Cd", "Se", "Cd", "Se", "Cd", "Se", "Zn", "Se", "Cd", "Se", "Cd", "Se", "Cd", "Se", "Cd", "Se", "Cd", "Se", "Cd", "Se", "Cd", "Se", "Zn", "Se", "Cd", "Se", "Cd", "Se", "Cd", "Se", "In", "Sb", "Ga", "Sb", "Ga", "Sb", "In", "Sb", "Ga", "Sb", "Ga", "Sb", "Ga", "Sb", "Ga", "Sb", "Ga", "Sb", "Ga", "Sb", "Ga", "Sb", "Ga", "Sb", "Ga", "Sb", "Ga", "Sb", "Ga", "Sb", "Ga", "Sb", "In", "Sb", "Ga", "Sb", "Ga", "Sb", "In", "Sb", "Ga", "Sb", "Ga", "Sb", "Ga", "Sb", "Ga", "Sb", "Ga", "Sb", "Ga", "Sb", "Ga", "Sb", "Ga", "Sb", "Ga", "Sb", "Ga", "Sb", "Ga", "Sb", "Ga", "Sb"], "positions_A": [[-0.029, -0.139, 1.008], [8.603, 1.267, 3.038], [2.124, 2.87, 3.038], [2.151, 4.71, 1.088], [8.611, 11.976, 5.263], [8.61, 1.288, 7.466], [2.131, 2.885, 7.425], [2.144, 4.352, 5.231], [-0.02, 6.027, 0.96], [8.597, 7.334, 3.048], [2.134, 8.891, 3.014], [2.032, 10.592, 0.949], [8.605, 5.88, 5.264], [8.61, 7.335, 7.474], [2.137, 8.909, 7.382], [2.153, 10.411, 5.196], [4.314, 12.03, 0.953], [4.3, 1.364, 3.131], [6.474, 2.872, 2.98], [6.453, 4.618, 0.931], [4.299, 11.977, 5.27], [4.307, 1.377, 7.396], [6.483, 2.889, 7.399], [6.463, 4.344, 5.188], [4.321, 6.036, 0.987], [4.308, 7.365, 3.062], [6.468, 8.894, 3.056], [6.564, 10.554, 0.971], [4.306, 5.878, 5.268], [4.309, 7.37, 7.469], [6.477, 8.91, 7.391], [6.454, 10.426, 5.217], [0.008, -0.174, 9.447], [8.611, 1.287, 11.422], [2.134, 2.882, 11.473], [2.162, 4.604, 9.451], [8.61, 11.942, 13.614], [8.605, 1.423, 15.711], [2.171, 2.958, 15.896], [2.155, 4.368, 13.657], [0.008, 5.903, 9.478], [8.611, 7.314, 11.494], [2.133, 8.894, 11.483], [2.04, 10.58, 9.44], [8.607, 5.878, 13.738], [8.605, 7.427, 15.927], [2.175, 8.99, 15.922], [2.154, 10.399, 13.665], [4.31, 11.973, 9.515], [4.308, 1.372, 11.637], [6.482, 2.885, 11.477], [6.463, 4.596, 9.442], [4.305, 11.942, 13.76], [4.303, 1.339, 15.935], [6.435, 2.964, 15.93], [6.456, 4.36, 13.674], [4.316, 5.919, 9.457], [4.31, 7.368, 11.448], [6.484, 8.894, 11.481], [6.58, 10.583, 9.445], [4.308, 5.883, 13.66], [4.304, 7.375, 15.89], [6.432, 8.99, 15.911], [6.457, 10.401, 13.659], [8.61, 12.319, 18.031], [-0.001, 1.783, 20.29], [2.17, 3.27, 20.26], [2.148, 4.68, 18.049], [8.586, 12.329, 22.377], [8.512, 1.689, 24.511], [2.164, 3.261, 24.61], [2.158, 4.85, 22.344], [8.608, 6.189, 18.086], [8.598, 7.808, 20.193], [2.161, 9.315, 20.285], [2.237, 10.711, 18.069], [8.581, 6.312, 22.382], [-0.0, 7.78, 24.598], [2.164, 9.294, 24.628], [2.149, 10.821, 22.458], [4.3, 12.293, 18.095], [4.302, 1.706, 20.229], [6.434, 3.266, 20.308], [6.455, 4.684, 18.092], [4.318, 12.326, 22.387], [4.384, 1.615, 24.59], [6.43, 3.254, 24.628], [6.435, 4.772, 22.464], [4.299, 6.179, 18.078], [4.308, 7.787, 20.199], [6.442, 9.315, 20.241], [6.369, 10.724, 18.045], [4.317, 6.316, 22.384], [4.3, 7.758, 24.598], [6.44, 9.289, 24.62], [6.452, 10.783, 22.424], [8.596, 12.361, 26.84], [0.002, 1.782, 29.119], [2.179, 3.258, 29.042], [2.147, 4.81, 26.912], [8.595, 12.369, 31.228], [8.515, 1.547, 33.48], [2.121, 3.198, 33.364], [2.158, 4.844, 31.134], [8.589, 6.3, 26.802], [8.594, 7.822, 28.963], [2.175, 9.299, 29.034], [2.235, 10.751, 26.827], [8.592, 6.316, 31.119], [-0.001, 7.672, 33.372], [2.125, 9.225, 33.324], [2.149, 10.833, 31.204], [4.318, 12.335, 26.791], [4.304, 1.689, 28.957], [6.431, 3.254, 29.03], [6.455, 4.738, 26.827], [4.314, 12.359, 31.135], [4.392, 1.635, 33.32], [6.483, 3.196, 33.326], [6.455, 4.769, 31.197], [4.317, 6.293, 26.82], [4.319, 7.768, 29.022], [6.434, 9.305, 29.034], [6.373, 10.729, 26.831], [4.324, 6.323, 31.219], [4.303, 7.732, 33.441], [6.48, 9.22, 33.324], [6.458, 10.816, 31.194]]}, "run_times": ["r²SCAN+rVV10 relaxation of a strained layer in VASP, 2 runs (32 atoms): 1,866 to 2,816 s each on 16 vCPUs (AMD EPYC, Intel Xeon).", "r²SCAN and HSE06 levels of a strained layer in VASP, 2 runs (32 atoms): 2,170 to 3,317 s each on 16 vCPUs (AMD EPYC).", "r²SCAN levels of a strained layer, without and with spin–orbit coupling, in VASP, 2 runs (32 atoms): 1,116 to 1,218 s each on 16 vCPUs (AMD EPYC, Intel Xeon).", "r²SCAN relaxation of the superlattice in VASP (128 atoms): 4,561 s on 60 vCPUs (AMD EPYC)."]}